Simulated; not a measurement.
{"material": "amorphous SiO₂/largely crystalline HfO₂ with an oxide layer of 75% Th and 25% Sr", "family": "dipole layers between amorphous silica and largely crystalline hafnia", "design": {"dopant": "Sr", "codopant": "Th", "share": 75}, "added_cations_1e14_per_cm2": {"Sr": 1.81, "Th": 5.44}, "method": "Learned potentials made this structure. NEP89 quenched the two films, and PET-MAD relaxed them, and then, with every mass set to 25 u, melted the middle of the stack at 5000 K, held it at 3200 K for 4.5 ps, cooled it to 1400 K in 9 ps and then to 100 K, and relaxed it. r²SCAN at 500 eV (PAW, Γ point, dipole correction) then relaxed it for up to 12 steps, towards 0.12 eV/Å. Atoms tagged 0 stayed where the potentials put them, and those tagged 2 moved as one body. The undoped stacks' and crystalline oxides' values were calculated beforehand in the DFT code, with the same PAW files. A threshold shift is the vacuum step of a blank, which is the same stack with a layer of HfO₂, less this stack's.", "check_against_measurements": "This method missed its check: for six elements, differences between mean shifts were 0.32 V off, where 0.25 was allowed and predicting no change gives 0.44. That supports a large change's direction, and not its size. The other quantities are unchecked. Measured with Sr alone, in other stacks: the most negative of five caps of unknown dose (Kirsch et al., Applied Physics Letters, 2008), whose shifts were 0.25 to 0.6 V in size (Sivasubramani et al., VLSI Symposium 2007). No measured shift was compared for Th.", "limits": "There is no silicon channel, gate metal or fixed charge, and the layer was put at the interface by hand. The potentials have no explicit long-range electrostatics. PET-MAD's energies favour large dipoles more than r²SCAN's do, so it probably exaggerates differences between layers. The slab's free faces can set its gap. The melt's height is fixed by an assumed volume for each oxide, which the added thickness mostly repeats.", "note": "This is one small glass. Its step scatters from glass to glass by 0.6 to 1.2 V, depending on the layer, so only the mean of many is a prediction. A state's shares are as the DFT code divides it among the atoms, and another division would give other shares.", "zero_of_the_shifts": "The blank only adds HfO₂ to HfO₂, which should shift nothing, yet its vacuum step lies 0.26 ± 0.05 V from that of the stack with no layer, for an unknown cause. So the zero of these shifts is unsure by about that much, and those from the blank were mostly more negative than the measured ones.", "threshold_shift_of_all_cells_V": {"mean": -0.555, "standard_error": 0.072, "cells": 128, "mean_from_the_stack_with_no_layer": -0.291}, "r2SCAN": {"vacuum_step_hafnia_less_silica_eV": -0.531, "slab_gap_eV": 4.093, "highest_filled_state_shares": {"O": 0.94, "Si": 0.0, "Hf": 0.02, "Sr": 0.0, "Th": 0.04}, "lowest_empty_state_shares": {"O": 0.39, "Si": 0.0, "Hf": 0.61, "Sr": 0.0, "Th": 0.0}, "threshold_shift_V": -0.243, "largest_force_left_eV_per_angstrom": 0.112, "dopants": {"Sr": {"effective_coordination_number": 5.93, "oxygen_bond_angstrom": 2.609, "share_of_its_oxygens_on_Si": 0.42, "share_of_its_oxygens_on_Hf": 0.58}, "Th": {"effective_coordination_number": 5.62, "oxygen_bond_angstrom": 2.337, "share_of_its_oxygens_on_Si": 0.34, "share_of_its_oxygens_on_Hf": 0.66}}, "Si_O_Si_bridges": 42, "oxygens_on_one_Si": 12, "O_O_bonds": 0}, "structure_from_the_learned_potentials": {"cell_angstrom": [10.5, 10.5, 30.0], "elements": "O O O O O O Si O O O O Si O Si O O O O O O Si Si O O O Si O O Si Si O O Si O O O Si Si O O O Si O Si O Si O O O O O Si Si Si O O Si Si O Si O Si O Si O O O Si O O O Si O O O Hf O O O Hf Hf Hf O O O Hf Hf O O O O O O O O O O O Hf O O Hf O Hf O Hf O O Hf Hf O O Hf O O Hf Hf Hf O O O O O Hf Hf Hf O O O O O O Hf O O O Hf Hf O O Hf Hf O O Sr O O Th O O Th O O O Sr O O Th O O O Th O Th O Th", "tags": "1000110101101101010001000110101111010011010010111001100011011011001000101211222212112122121222211111122121122121211221122221211112122112111222121111111111111111111111", "positions_angstrom": [[2.418, 9.324, 13.18], [0.661, 9.747, 8.364], [6.392, 0.08, 6.1], [7.056, 6.276, 7.989], [7.976, 10.156, 10.662], [6.697, 5.035, 10.226], [3.548, 4.322, 8.611], [8.368, 7.338, 14.645], [1.014, 5.761, 5.742], [9.146, 8.168, 9.521], [4.324, 7.061, 14.24], [2.032, 4.522, 6.04], [3.445, 7.284, 11.558], [7.66, 8.837, 9.79], [0.21, 8.219, 6.246], [8.606, 2.047, 9.649], [8.786, 9.761, 7.089], [3.331, 5.511, 9.7], [6.623, 9.384, 8.514], [3.448, 2.837, 9.259], [7.683, 5.137, 8.92], [2.551, 6.834, 10.271], [4.848, 4.446, 7.642], [6.923, 8.059, 6.164], [3.56, 4.6, 5.389], [10.046, 6.784, 9.609], [5.661, 6.026, 12.316], [0.083, 6.417, 8.153], [1.85, 9.559, 9.435], [8.781, 2.547, 8.114], [8.31, 6.352, 12.267], [3.472, 1.672, 12.705], [2.905, 9.5, 14.808], [2.624, 8.139, 9.268], [0.452, 0.403, 5.986], [1.955, 8.383, 15.498], [10.4, 6.648, 6.543], [6.131, 1.59, 6.667], [2.499, 0.64, 14.948], [10.488, 5.942, 13.983], [1.228, 3.154, 5.592], [3.467, 1.861, 14.31], [7.602, 1.926, 7.226], [0.953, 1.858, 6.553], [0.913, 6.699, 10.52], [5.069, 4.354, 6.035], [8.952, 5.652, 9.873], [6.782, 7.732, 10.607], [8.672, 1.673, 12.299], [2.431, 1.623, 7.162], [10.278, 2.245, 7.607], [0.88, 9.45, 12.54], [7.9, 1.281, 10.928], [3.51, 1.493, 8.354], [5.62, 2.829, 5.715], [5.017, 1.381, 7.82], [4.132, 6.363, 12.769], [9.37, 1.111, 13.714], [8.871, 6.285, 6.056], [6.944, 6.263, 11.365], [1.268, 9.706, 10.941], [7.275, 6.494, 6.398], [3.001, 5.293, 13.142], [9.37, 6.975, 13.406], [2.263, 4.556, 7.652], [8.531, 4.134, 7.982], [6.305, 1.586, 10.959], [10.399, 9.663, 6.919], [6.222, 5.468, 5.643], [3.064, 0.186, 9.164], [9.248, 1.385, 18.98], [7.186, 9.444, 6.979], [7.689, 5.983, 17.131], [3.949, 10.352, 24.599], [0.345, 9.226, 20.768], [9.255, 7.975, 20.413], [9.186, 2.706, 22.598], [7.446, 7.912, 24.554], [7.452, 10.355, 24.602], [5.697, 3.953, 24.182], [5.758, 3.003, 20.433], [7.448, 1.295, 23.077], [7.385, 1.597, 20.958], [7.396, 6.732, 20.89], [3.947, 2.66, 24.549], [0.412, 0.111, 19.284], [3.952, 6.54, 23.076], [9.199, 0.176, 22.788], [1.854, 1.667, 18.998], [3.946, 5.103, 24.607], [9.394, 9.168, 18.688], [2.192, 2.699, 22.596], [0.452, 5.099, 24.611], [9.194, 7.953, 22.596], [5.701, 0.177, 22.784], [6.313, 4.627, 15.428], [0.305, 3.985, 20.225], [8.278, 0.171, 14.461], [2.146, 3.066, 20.431], [5.19, 9.661, 19.314], [0.633, 6.19, 16.696], [5.701, 9.205, 24.174], [5.694, 2.703, 22.593], [3.91, 5.626, 18.983], [7.447, 5.104, 24.611], [9.202, 2.671, 20.514], [2.139, 6.721, 18.947], [0.442, 2.657, 24.552], [9.196, 3.954, 24.186], [5.807, 8.144, 20.485], [5.7, 5.424, 22.792], [3.87, 1.593, 20.837], [7.449, 6.543, 23.081], [3.948, 7.071, 20.829], [2.407, 4.208, 18.613], [2.202, 9.202, 24.174], [0.452, 6.537, 23.079], [6.354, 10.5, 15.129], [2.918, 3.17, 15.13], [2.208, 7.949, 22.589], [7.441, 2.661, 24.554], [3.956, 7.91, 24.547], [9.2, 5.427, 22.799], [2.024, 7.985, 20.506], [3.948, 1.291, 23.074], [0.562, 5.308, 18.516], [0.47, 6.754, 21.007], [5.03, 1.685, 14.757], [0.422, 1.497, 21.005], [0.457, 7.908, 24.546], [5.632, 1.757, 18.902], [2.2, 5.421, 22.789], [9.2, 9.206, 24.179], [4.443, 9.477, 15.3], [5.724, 6.931, 18.852], [0.45, 10.348, 24.605], [7.362, 5.662, 19.044], [3.779, 0.615, 19.02], [3.969, 4.186, 20.586], [2.197, 0.173, 22.785], [0.448, 1.289, 23.079], [2.198, 3.953, 24.182], [2.394, 9.632, 19.348], [5.701, 7.952, 22.589], [8.993, 4.505, 15.467], [4.054, 5.767, 16.866], [7.662, 3.992, 20.174], [2.214, 6.071, 15.14], [6.901, 9.15, 16.598], [0.542, 0.131, 17.218], [1.25, 2.066, 16.611], [5.846, 10.072, 13.103], [0.163, 0.232, 13.182], [9.964, 2.237, 14.728], [9.929, 8.499, 16.352], [5.668, 4.357, 18.694], [7.529, 9.2, 20.432], [5.232, 3.092, 16.648], [10.43, 3.738, 17.379], [10.31, 8.225, 12.773], [6.807, 1.379, 16.603], [6.087, 6.845, 15.868], [9.326, 6.35, 19.102], [4.706, 0.262, 11.616], [3.635, 1.527, 17.256], [7.344, 0.087, 18.537]]}, "structure_after_r2SCAN": {"cell_angstrom": [10.5, 10.5, 30.0], "elements": "O O O O O O Si O O O O Si O Si O O O O O O Si Si O O O Si O O Si Si O O Si O O O Si Si O O O Si O Si O Si O O O O O Si Si Si O O Si Si O Si O Si O Si O O O Si O O O Si O O O Hf O O O Hf Hf Hf O O O Hf Hf O O O O O O O O O O O Hf O O Hf O Hf O Hf O O Hf Hf O O Hf O O Hf Hf Hf O O O O O Hf Hf Hf O O O O O O Hf O O O Hf Hf O O Hf Hf O O Sr O O Th O O Th O O O Sr O O Th O O O Th O Th O Th", "tags": "1000110101101101010001000110101111010011010010111001100011011011001000101211222212112122121222211111122121122121211221122221211112122112111222121111111111111111111111", "positions_angstrom": [[2.197, 9.352, 13.082], [0.661, 9.747, 8.364], [6.392, 0.08, 6.1], [7.056, 6.276, 7.989], [7.948, 10.141, 10.656], [6.637, 5.023, 10.174], [3.548, 4.322, 8.611], [8.238, 7.332, 14.511], [1.014, 5.761, 5.742], [9.084, 8.14, 9.516], [4.03, 7.122, 14.106], [2.032, 4.522, 6.04], [3.376, 7.366, 11.474], [7.604, 8.826, 9.798], [0.21, 8.219, 6.246], [8.533, 2.033, 9.632], [8.786, 9.761, 7.089], [3.324, 5.528, 9.677], [6.623, 9.384, 8.514], [3.448, 2.837, 9.259], [7.683, 5.137, 8.92], [2.508, 6.846, 10.209], [4.848, 4.446, 7.642], [6.923, 8.059, 6.164], [3.56, 4.6, 5.389], [10.008, 6.774, 9.6], [5.49, 6.015, 12.25], [0.083, 6.417, 8.153], [1.844, 9.554, 9.407], [8.781, 2.547, 8.114], [8.138, 6.308, 12.178], [2.962, 1.748, 12.488], [2.574, 9.561, 14.718], [2.588, 8.134, 9.185], [0.452, 0.403, 5.986], [1.614, 8.439, 15.37], [10.4, 6.648, 6.543], [6.131, 1.59, 6.667], [2.116, 0.686, 14.784], [10.297, 5.881, 13.728], [1.228, 3.154, 5.592], [3.024, 1.915, 14.092], [7.602, 1.926, 7.226], [0.953, 1.858, 6.553], [0.885, 6.709, 10.494], [5.069, 4.354, 6.035], [8.953, 5.615, 9.868], [6.677, 7.722, 10.551], [8.381, 1.728, 12.256], [2.431, 1.623, 7.162], [10.278, 2.245, 7.607], [0.678, 9.476, 12.423], [7.727, 1.259, 10.851], [3.51, 1.493, 8.354], [5.62, 2.829, 5.715], [5.017, 1.381, 7.82], [3.956, 6.369, 12.667], [9.114, 1.118, 13.609], [8.871, 6.285, 6.056], [6.772, 6.256, 11.307], [1.187, 9.722, 10.864], [7.275, 6.494, 6.398], [2.81, 5.296, 12.936], [9.196, 6.979, 13.26], [2.263, 4.556, 7.652], [8.531, 4.134, 7.982], [6.123, 1.493, 10.81], [10.399, 9.663, 6.919], [6.222, 5.468, 5.643], [3.064, 0.186, 9.164], [8.762, 1.514, 18.725], [7.186, 9.444, 6.979], [7.228, 5.967, 16.921], [3.411, 10.483, 24.333], [-0.164, 9.334, 20.527], [8.745, 8.098, 20.156], [8.648, 2.837, 22.332], [6.908, 8.043, 24.288], [6.914, 10.486, 24.336], [5.159, 4.084, 23.916], [5.238, 3.097, 20.174], [6.91, 1.426, 22.811], [6.869, 1.701, 20.687], [6.858, 6.834, 20.638], [3.409, 2.79, 24.283], [-0.074, 0.224, 19.047], [3.414, 6.671, 22.81], [8.661, 0.307, 22.522], [1.373, 1.779, 18.77], [3.408, 5.234, 24.341], [8.898, 9.309, 18.458], [1.654, 2.83, 22.331], [-0.086, 5.23, 24.346], [8.656, 8.084, 22.33], [5.163, 0.308, 22.519], [5.815, 4.716, 15.214], [-0.205, 4.105, 19.984], [8.053, 0.185, 14.405], [1.627, 3.188, 20.182], [4.689, 9.758, 19.056], [0.181, 6.254, 16.429], [5.163, 9.336, 23.908], [5.156, 2.834, 22.328], [3.381, 5.711, 18.737], [6.909, 5.235, 24.345], [8.707, 2.797, 20.254], [1.631, 6.832, 18.687], [-0.096, 2.788, 24.286], [8.658, 4.085, 23.92], [5.279, 8.235, 20.206], [5.162, 5.555, 22.526], [3.369, 1.711, 20.588], [6.911, 6.674, 22.816], [3.439, 7.167, 20.56], [1.881, 4.31, 18.333], [1.664, 9.332, 23.909], [-0.086, 6.668, 22.813], [6.046, 10.548, 14.958], [2.524, 3.236, 14.92], [1.67, 8.079, 22.324], [6.903, 2.792, 24.289], [3.418, 8.041, 24.281], [8.662, 5.558, 22.534], [1.508, 8.088, 20.246], [3.41, 1.422, 22.808], [0.039, 5.428, 18.248], [-0.048, 6.868, 20.748], [4.62, 1.692, 14.43], [-0.098, 1.61, 20.749], [-0.081, 8.039, 24.28], [5.136, 1.856, 18.648], [1.662, 5.552, 22.523], [8.662, 9.337, 23.914], [4.114, 9.545, 15.183], [5.237, 7.035, 18.538], [-0.088, 10.479, 24.339], [6.867, 5.748, 18.831], [3.286, 0.721, 18.778], [3.43, 4.301, 20.336], [1.659, 0.304, 22.52], [-0.09, 1.42, 22.813], [1.66, 4.084, 23.916], [1.898, 9.75, 19.142], [5.163, 8.083, 22.324], [8.556, 4.637, 15.232], [3.579, 5.816, 16.634], [7.157, 4.089, 19.934], [1.836, 6.091, 14.912], [6.543, 9.218, 16.403], [0.14, 0.247, 16.998], [0.806, 2.211, 16.418], [5.704, 9.984, 12.988], [-0.115, 0.238, 13.018], [9.707, 2.277, 14.583], [9.551, 8.654, 16.139], [5.153, 4.454, 18.475], [7.005, 9.289, 20.183], [4.794, 3.172, 16.386], [9.878, 3.84, 17.175], [10.144, 8.217, 12.617], [6.389, 1.486, 16.372], [5.605, 6.938, 15.804], [8.818, 6.478, 18.861], [4.437, 0.35, 11.676], [3.17, 1.628, 17.022], [6.874, 0.211, 18.35]]}, "run_times": ["melt and quench of 2 cells with the learned potential PET-MAD, 64 runs (166 atoms): 2,112 to 5,669 s each on 4 vCPUs (AMD EPYC, Intel Xeon).", "r²SCAN relaxation, 128 runs (166 atoms): 172 to 1,540 s each on 16 vCPUs (AMD EPYC, Intel Xeon).", "HSE06 single point, 4 runs (166 atoms): 456 to 964 s each on 16 vCPUs (AMD EPYC, Intel Xeon)."]}